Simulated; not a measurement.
{"formula": "CuNiCoS4", "space_group": "Imma", "property": "magnetic ground state among collinear orders", "method": {"name": "r²SCAN", "program": "dft", "known_error": "On metals of V to Ni other than oxides and halides in our tests, it told rightly whether a magnet has a net moment or is an antiferromagnet in 82 of 96, made strong magnets' net moments 14% too large on average, and gave moments to 13 of 22 that have no magnetic order. Its competing phases and elements may have used any of our builds. Put on one zero, their energies agreed within 0.13 meV per atom in nine of ten, but about one magnetic run in fifty ended in another state."}, "structure": {"cell": {"a": 6.672, "b": 6.748, "c": 9.457}, "sites": [["Cu", "4e", 0, 0.25, 0.6277], ["Ni", "4a", 0, 0, 0], ["Co", "4c", 0.25, 0.25, 0.25], ["S", "8h", 0, 0.0269, 0.2396], ["S", "8i", 0.2273, 0.25, 0.0131]], "relaxed_in": "r²SCAN", "starting_structure": "a calculated one from the Materials Project"}, "values": {"magnetic_order": "none", "kind_of_order_is_decided_in_this_method": true, "net_moment_μB_per_formula_unit": 0.0}, "ground_state": {"method": "r²SCAN", "program": "dft", "energy_above_hull_meV_per_atom": 0}, "notes_on_the_results": {"notes": ["No lower state came from starting with parallel or opposed spins."]}}